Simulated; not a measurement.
{"formula": "Li3BaMnN3", "space_group": "R-3", "property": "effective masses", "method": {"name": "r²SCAN without spin–orbit coupling or phonons, as the bare bands' conductivity masses, averaged over each edge's carriers at 300 K", "program": "The DFT code and BoltzTraP2 26.3.1"}, "notes": ["A carrier's mass is the harmonic mean over directions.", "The distance to the next band is the least at one k-point, among the states within 0.1 eV of the edge.", "The moments are held in their order, which a real crystal may have lost at 300 K. Another order, even of nearly the same energy, can halve or double a heavy mass.", "Values are capped at 50 mₑ. A heavier mass is only rough, and the interpolation's noise can make it far too light.", "The remaining notes are on the crystal's structure and ground state.", "r²SCAN can choose the wrong magnetic order, or give one to a crystal that really has none."], "caution": "Some of these results are doubtful; see the notes after them.", "values": {"electron_mass_mₑ": 3.5, "electron_masses_by_direction_mₑ": {"in the ab plane": 2.6, "along c": 11}, "electron_density_of_states_mass_mₑ": 11, "effective_density_of_conduction_states_at_300_K_per_cm3": 8.7e+20, "distance_to_the_next_conduction_band_of_its_spin_eV": 0.01, "hole_mass_mₑ": 6.8, "hole_masses_by_direction_mₑ": {"in the ab plane": 4.6, "along c": "over 50"}, "hole_density_of_states_mass_mₑ": 10, "effective_density_of_valence_states_at_300_K_per_cm3": 8.2e+20, "distance_to_the_next_valence_band_of_its_spin_eV": 0.05}, "structure": {"cell": {"a": 5.95, "c": 19.782}, "sites": [["Li", "18f", 0.0288, 0.3948, 0.3675], ["Ba", "6c", 0, 0, 0.1607], ["Mn", "6c", 0, 0, 0.4288], ["N", "18f", 0.0063, 0.2882, 0.5946]], "relaxed_in": "r²SCAN", "starting_structure": "a calculated one, made by putting other elements into a structure from the Materials Project or the Crystallography Open Database and relaxing it with the learned potential PET-OMat"}, "ground_state": {"method": "r²SCAN", "program": "dft", "energy_above_hull_meV_per_atom": 25, "magnetic_order": "antiferromagnetic"}, "notes_on_the_results": {"notes": ["Holes: 4.61 mₑ in the ab plane and 260 along c, with a harmonic mean of 6.85. Their density-of-states mass, with all bands and valleys, is 10.2 mₑ. At the edge's own wavevector, the next band of its spin lies 0.26 eV lower. Among the states within 0.1 eV of the edge, that vertical distance falls to about 0.05 eV.", "The gap of these bands, 1.07 eV, is well under HSE06's, 2.23, but HSE06 can overstate the gaps of such compounds, so either may be the nearer.", "The magnetic cell is twice as large as the crystal's primitive cell. That folds the bands, so the next band can be the same one, brought from another wavevector.", "The remaining notes are on the crystal's structure and ground state.", "Without a U, the gap in r²SCAN of a compound with moments on an open d shell can be several times too narrow."], "on_the_method": {"known_error": "We have no test on magnets or on bands as narrow as its electrons' and holes', whose masses depend strongly on the functional, and whose real carriers often hop as small polarons."}}, "run_times": {"this_property": ["r²SCAN single point with band energies, 5 runs (32 atoms, 100 k-points, spin-polarised): from 16 s (bands at 2 k-points) to 2.3 min (bands at 320 k-points) on 16 vCPUs, summing to 5.2 min.", "BoltzTraP2, band interpolation and Boltzmann transport (32 atoms, 20 bands, 230 irreducible k-points): 6 s on 4 vCPUs (AMD EPYC).", "Together these used 83 vCPU-minutes."]}}